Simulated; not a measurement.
{"formula": "Ba3Ag2Ga9", "space_group": "Immm", "property": "orbital make-up of the electronic states", "method": {"name": "r²SCAN, with Löwdin's projections of the states", "program": "our DFT code", "known_error": "In our tests on 61 crystals, our DFT code and VASP agreed within 0.05 eV on a centre and 1 point on a share nine times in ten, but another choice of orbitals often changes a share by 10 to 60% of itself, and typically moves a centre by 0.1 eV, or by 0.3 for an early metal's d and 0.7 for a metal's p."}, "notes": ["Our DFT code projects the states on free atoms' orbitals, made orthogonal by Löwdin's method, and our own script averages over energy, so counts and shares are approximate.", "A shell's centre is the mean energy of the middle 80% of its filled states, over all its element's atoms, and its marks are the means around their 10% and 90% points. Its count includes its share of the bonds, so a formally empty shell has one too.", "Energies are from the Fermi level, and states are counted down to −12 eV, or −17 for Ba 5p, Ga 4s and Ga 4p. A shell may have gaps between its marks, so its centre is a mean and needn't be a level. Weight in a distant band can pull a mark far out, and the centre too.", "Densities of states are of both spins, and are converged to about 5%, except beside narrow peaks and in dips. Those at the Fermi level are averaged over about 0.1 eV, so beside a steep edge they take in its tail.", "The rest of the states lies in shells that aren't named, such as most elements' outer s, or in no orbital, as between the atoms. Most metals' empty p shells aren't projected on, so their neighbours' counts and shares take in part of that weight.", "The empty d shell of Ba is projected on for the shares, and not for the counts.", "The d shell of Ba is wide enough to take in part of the neighbours' states, so its weight at the Fermi level can be too high.", "These states are calculated without spin–orbit coupling, which would split Ba 5p."], "values": {"filled_shells": {"Ba 5p": {"electrons_per_atom": 5.9, "centre_eV": -13.39, "lower_mark_eV": -13.7, "upper_mark_eV": -11.7}, "Ag 4d": {"electrons_per_atom": 9.8, "centre_eV": -4.85, "lower_mark_eV": -5.6, "upper_mark_eV": -4.1}, "Ga 4s": {"electrons_per_atom": 1.2, "centre_eV": -6.03, "lower_mark_eV": -8.6, "upper_mark_eV": -2.3}, "Ga 4p": {"electrons_per_atom": 2.3, "centre_eV": -2.67, "lower_mark_eV": -8.2, "upper_mark_eV": -0.5}}, "states_at_the_fermi_level_per_eV_per_atom": 0.3, "mean_states_per_eV_per_atom_in_ranges_from_the_fermi_level": {"−1.5 to 0 eV": 0.5, "−0.3 to 0 eV": 0.33, "0 to 0.3 eV": 0.26, "0 to 1.5 eV": 0.32}, "shares_at_the_fermi_level_percent": {"Ga 4p": 57, "Ba 5d": 25, "Ga 4s": 9, "Ag 4d": 2, "the rest": 7}, "states_at_the_fermi_level_per_eV_per_atom_of_its_element": {"Ba 5d": 0.34, "Ag 4d": 0.049, "Ga 4s": 0.041, "Ga 4p": 0.27}}, "structure": {"cell": {"a": 4.598, "b": 10.025, "c": 13.886}, "sites": [["Ba", "2a", 0, 0, 0], ["Ba", "4i", 0, 0, 0.3073], ["Ag", "4h", 0, 0.2048, 0.5], ["Ga", "2d", 0.5, 0, 0.5], ["Ga", "8l", 0, 0.2713, 0.1482], ["Ga", "8l", 0, 0.3632, 0.3377]], "relaxed_in": "r²SCAN", "starting_structure": "a calculated one from the Alexandria database"}, "ground_state": {"method": "r²SCAN", "program": "our DFT code", "energy_above_hull_meV_per_atom": 94, "magnetic_order": "none"}, "notes_on_the_results": {"notes": ["Within 1.5 eV of the Fermi level the density of states, per eV and atom and averaged over about 0.1 eV, is highest (0.60) at −0.85 eV. It stays above half of that from −2.23 to −0.03 eV, which reaches beyond those 1.5 eV. Within 1.5 eV of the Fermi level it is lowest (0.24) at +0.25 eV."]}, "run_times": {"this_property": ["Our DFT code, r²SCAN single point with density of states, 2 runs (14 atoms, 9×9×9 k-mesh, 16×16×16 k-mesh for the density of states): 3.0 to 4.8 min each on 16 vCPUs (Intel Xeon).", "Of these, the runs added for the analysis of the shells (methods run: r²SCAN) used 78 vCPU-minutes.", "Of these, the runs added for the analysis of the Fermi level (methods run: r²SCAN) used 48 vCPU-minutes.", "A calculation may also rest on runs that weren't added for it."]}}